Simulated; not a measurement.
{"formula": "AgCrO3F", "space_group": "C2/m", "property": "band gap", "method": {"name": "HSE06, without phonons or spin–orbit coupling, but for the values that name the coupling", "program": "dft", "known_error": "We have no test on chromates, and in our tests on 35 oxides of other early transition metals with wide gaps, HSE06 lay 1.0 eV above the measured edge of absorption on average."}, "notes": ["The chromate ion also absorbs light below this gap, by an excitation within the ion, so the gap is no edge of absorption.", "HSE06's band edges were sought on its k-mesh, at points where the ground state's bands lie at or near their edges, and where its own levels pointed to a narrower gap. So a place that symmetry doesn't fix is usually taken from those bands, and is only rough.", "Coordinates of k are in the reciprocal axes of the conventional cell."], "caution": "The crystal's structure or ground state is in some doubt; see the notes after the results.", "values": {"band_gap_eV": 2.78, "gap_type": "indirect", "valence_top_at": "near k = (0.83, 0, 0.18)", "conduction_bottom_at": "zone-boundary point k = (0, 0, 0.5)", "least_direct_gap_eV": 2.85, "least_direct_gap_at": "zone-boundary point k = (1, 0, −0.5)", "band_gap_with_spin_orbit_eV": 2.75}, "structure": {"cell": {"a": 9.501, "b": 7.634, "c": 4.923, "beta": 98.61}, "sites": [["Ag", "4g", 0, 0.2331, 0], ["Cr", "4i", 0.2873, 0, 0.39], ["O", "4i", 0.1197, 0, 0.2633], ["O", "8j", 0.1378, 0.3269, 0.7064], ["F", "4i", 0.3155, 0, 0.7504]], "relaxed_in": "r²SCAN", "starting_structure": "a calculated one from the Open Quantum Materials Database"}, "ground_state": {"method": "r²SCAN", "program": "dft", "energy_above_hull_meV_per_atom": 18, "band_gap_eV": 1.66, "magnetic_order": "none"}, "notes_on_the_results": {"notes": ["The gap with spin–orbit coupling is HSE06's, less the 0.03 eV that the coupling takes from the gap in r²SCAN on this structure.", "The remaining notes are on the crystal's structure and ground state.", "The crystal's relaxation moved far from the starting structure."]}, "run_times": {"this_property": ["HSE06 single point with band energies (12 atoms, 54 k-points, bands at 7 k-points): 25 s on 16 vCPUs (AMD EPYC).", "r²SCAN+SOC single point with band energies (12 atoms, 54 k-points, with a search for the band edges over many further k-points): 13 s on 16 vCPUs (AMD EPYC).", "Together these used 10 vCPU-minutes.", "Of these, the runs added for a study of the band edges with spin–orbit coupling (methods run: r²SCAN+SOC) used 3.5 vCPU-minutes.", "A calculation may also rest on runs that weren't added for it."]}}